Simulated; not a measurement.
{"formula": "La2SnI8", "space_group": "C2/m", "property": "refractive index and optical absorption", "method": {"name": "r²SCAN+rVV10 by independent particles, moved to HSE06's gap, without excitons, local fields, phonons or spin–orbit coupling", "program": "dft", "known_error": "In our tests on 54 crystals with direct gaps over 1.2 eV, it missed the refractive index measured below the gap by 3% on average, while Abbe numbers were about a quarter too high, and absorption near the edge was often only half the measured."}, "notes": ["Local fields would lower the index and the absorption most for light polarised perpendicular to its layers. In our tests on four layered semiconductors, that index less the one within the layers was 0.2 to 0.6 too high, so a large birefringence may be half the real one, and a small one many times too small or of the wrong sign. If p, d or f levels of I form a band edge, spin–orbit coupling mixes them, which can brighten a weak or forbidden transition, though not one that parity forbids, and can shrink the spread between polarisations. r²SCAN+rVV10 misplaces the f levels of La, so the transitions from or to them are unreliable.", "The onsets share the error of HSE06's gap. In our tests on 31 oxides and halides of Zn, Cd, Ga, In, Ge, Sn or Sb, HSE06's gap was nearly always narrower than the measured one, by 0.55 eV on average.", "Coordinates of k are in the reciprocal axes of the conventional cell.", "The remaining notes are on the crystal's structure and ground state.", "The gap of a halide in r²SCAN+rVV10 is typically 25 to 35% too narrow, by our tests.", "With spin–orbit coupling a gap in r²SCAN+rVV10 is usually too narrow, so it needn't be nearer the real one than the gap without."], "caution": "Some of these results are doubtful; see the notes after them.", "structure": {"cell": {"a": 23.731, "b": 4.453, "c": 8.511, "beta": 93.34}, "sites": [["La", "4i", 0.3417, 0, 0.6743], ["Sn", "2a", 0, 0, 0], ["I", "4i", 0.1092, 0, 0.5454], ["I", "4i", 0.1343, 0, 0.034], ["I", "4i", 0.2613, 0, 0.312], ["I", "4i", 0.4851, 0, 0.7404]], "relaxed_in": "r²SCAN+rVV10", "starting_structure": "a calculated one from the Alexandria database"}, "values": {"refractive_index_at_long_wavelengths": 2.35, "electronic_permittivity": 5.52, "refractive_index_at_589_nm": 2.53, "refractive_index_at_589_nm_by_polarisation": {"at 36° from c": 2.37, "along b": 2.57, "at 40° from a": 2.65}, "birefringence_at_long_wavelengths": 0.194, "birefringence_at_589_nm": 0.286, "abbe_number": null, "onset_of_direct_absorption_at_1_per_μm_eV": 2.82, "onset_above_band_gap_eV": 0.39, "onset_of_direct_absorption_at_10_per_μm_eV": 2.98, "direct_absorption_at_589_nm_per_μm": 0, "efficiency_of_an_ideal_solar_cell_0.5_μm_thick_by_direct_absorption_percent": 6.6}, "ground_state": {"method": "r²SCAN+rVV10", "program": "dft", "energy_above_hull_meV_per_atom": 25, "magnetic_order": "none"}, "notes_on_the_results": {"notes": ["Every transition is moved up by 0.50 eV, which makes the least direct gap 2.57 eV, as in HSE06. The band gap in HSE06 is 2.42 eV, and without phonons nothing is absorbed between the two.", "The transition across r²SCAN+rVV10's least direct gap, at the zone-boundary point k = (1, 0, 0), is forbidden or nearly so: its Kane energy 2|p|²/m is under 0.01 eV. The first transition at that point whose mean Kane energy is 1 eV or more lies 1.15 eV higher.", "Some polarisation reaches 1 per μm at 2.77 eV, and at 2.88 eV all of them do, a spread of 0.10 eV. The first polarisation lies at 25° from c and the last at 19° from c, 43° apart.", "Up to 10 eV, the mean ε₂, smoothed by 0.1 eV, has peaks of 2.4 at 3.1 eV, 5.9 at 3.9 eV, 8.2 at 4.7 eV and 7.8 at 5.9 eV.", "The mean index rises by 0.1931 from 656 to 486 nm, for an Abbe number of 7.9, which doesn't count, since the crystal absorbs at or near those wavelengths.", "Sunlight (AM1.5G) offers 7.2 mA/cm² above the band gap of 2.42 eV, of which a film 500 nm thick on a mirror, with no reflection at its front, absorbs 3.4 by direct transitions. With only the radiative loss of a perfect absorber with that gap, a film's efficiency would be 6.6%.", "Spin–orbit coupling, which is left out, narrows the least direct gap by 0.11 eV, and may move the onsets by as much."]}, "run_times": {"this_property": ["HSE06 single point with band energies (11 atoms, 25 k-points, bands at 7 k-points): 25 s on 16 vCPUs (Intel Xeon 6975P-C).", "r²SCAN+rVV10 single point with independent-particle optics (11 atoms, 40 k-points, 20-point k-mesh for the optics, 185 bands, k·p interpolation between the k-points): 3.2 min on 4 vCPUs (Intel Xeon).", "r²SCAN+rVV10 single point with independent-particle optics (11 atoms, 40 k-points, 1 k-point for the optics, 49 empty bands): 86 s on 4 vCPUs (Intel Xeon).", "Together these used 25 vCPU-minutes."]}}